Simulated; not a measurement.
{"formula": "La3B2N5", "space_group": "P2_1/c", "property": "band gap", "method": {"name": "HSE06, without phonons or spin–orbit coupling, but for the values that name the coupling", "program": "dft", "known_error": "In our tests on 150 semiconductors to which it gave 1 to 4 eV, HSE06 missed the measured gap by 0.3 eV on average, and was up to about 1 eV too narrow in ionic ones."}, "notes": ["Coordinates of k are in the reciprocal axes of the conventional cell."], "values": {"band_gap_eV": 2.01, "gap_type": "indirect", "valence_top_at": "Γ", "conduction_bottom_at": "zone-boundary point k = (0.5, 0, 0)", "least_direct_gap_eV": 2.09, "least_direct_gap_at": "zone-boundary point k = (0.5, 0, 0)", "band_gap_with_spin_orbit_eV": 2.01}, "structure": {"cell": {"a": 9.688, "b": 14.803, "c": 7.646, "beta": 89.97}, "sites": [["La", "4e", 0.005, 0.1101, 0.1235], ["La", "4e", 0.0112, 0.1121, 0.6296], ["La", "4e", 0.2991, 0.1931, 0.8783], ["La", "4e", 0.3177, 0.5341, 0.138], ["La", "4e", 0.3257, 0.5304, 0.6171], ["La", "4e", 0.3269, 0.7469, 0.8764], ["B", "4e", 0.0944, 0.748, 0.624], ["B", "4e", 0.2305, 0.1055, 0.3761], ["B", "4e", 0.4395, 0.1421, 0.5341], ["B", "4e", 0.4403, 0.1459, 0.2215], ["N", "4e", 0.0549, 0.236, 0.8777], ["N", "4e", 0.1384, 0.0292, 0.3758], ["N", "4e", 0.1572, 0.0208, 0.8686], ["N", "4e", 0.1615, 0.6624, 0.1214], ["N", "4e", 0.1845, 0.6674, 0.6278], ["N", "4e", 0.2869, 0.1385, 0.5454], ["N", "4e", 0.2878, 0.1407, 0.2092], ["N", "4e", 0.4757, 0.6015, 0.837], ["N", "4e", 0.4737, 0.6092, 0.4105], ["N", "4e", 0.4942, 0.6857, 0.1207]], "relaxed_in": "r²SCAN", "starting_structure": "a measured one from the Crystallography Open Database"}, "ground_state": {"method": "r²SCAN", "program": "dft", "energy_above_hull_meV_per_atom": 0, "band_gap_eV": 1.44, "magnetic_order": "none"}, "notes_on_the_results": {"notes": ["Spin–orbit coupling doesn't change the gap in r²SCAN on this structure, and so is taken not to change HSE06's."]}, "run_times": {"this_property": ["HSE06 single point with band energies (80 atoms, 6 k-points, bands at 7 k-points): 2.1 min on 32 vCPUs (AMD EPYC).", "r²SCAN+SOC single point with band energies (80 atoms, 12 k-points, with a search for the band edges over many further k-points): 3.0 min on 16 vCPUs (AMD EPYC).", "Together these used 2.0 vCPU-hours.", "Of these, the runs added for a study of the band edges with spin–orbit coupling (methods run: r²SCAN+SOC) used 49 vCPU-minutes.", "A calculation may also rest on runs that weren't added for it."]}}